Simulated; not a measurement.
{"formula": "Mo4Al", "space_group": "I4/m", "property": "orbital make-up of the electronic states", "method": {"name": "r²SCAN, with Löwdin's projections of the states", "program": "our DFT code", "known_error": "In our tests on 61 crystals, our DFT code and VASP agreed within 0.05 eV on a centre and 1 point on a share nine times in ten, but another choice of orbitals often changes a share by 10 to 60% of itself, and typically moves a centre by 0.1 eV, or by 0.3 for an early metal's d and 0.7 for a metal's p."}, "notes": ["Our DFT code projects the states on free atoms' orbitals, made orthogonal by Löwdin's method, and our own script averages over energy, so counts and shares are approximate.", "A shell's centre is the mean energy of the middle 80% of its filled states, over all its element's atoms, and its marks are the means around their 10% and 90% points. Its count includes its share of the bonds, so a formally empty shell has one too.", "Energies are from the Fermi level, and states are counted down to −17 eV. A shell may have gaps between its marks, so its centre is a mean and needn't be a level. Weight in a distant band can pull a mark far out, and the centre too.", "Densities of states are of both spins, and are converged to about 5%, except beside narrow peaks and in dips. Those at the Fermi level are averaged over about 0.1 eV, so beside a steep edge they take in its tail.", "The rest of the states lies in shells that aren't named, such as most elements' outer s, or in no orbital, as between the atoms. Most metals' empty p shells aren't projected on, so their neighbours' counts and shares take in part of that weight."], "structure": {"cell": {"a": 6.98, "c": 3.163}, "sites": [["Mo", "8h", 0.193, 0.3899, 0], ["Al", "2a", 0, 0, 0]], "relaxed_in": "r²SCAN", "starting_structure": "a calculated one from the Alexandria database"}, "values": {"filled_shells": {"Mo 4d": {"electrons_per_atom": 5.2, "centre_eV": -2.52, "lower_mark_eV": -4.5, "upper_mark_eV": -0.7}, "Al 3p": {"electrons_per_atom": 2.2, "centre_eV": -3.06, "lower_mark_eV": -5.5, "upper_mark_eV": -0.7}}, "states_at_the_fermi_level_per_eV_per_atom": 0.54, "mean_states_per_eV_per_atom_in_ranges_from_the_fermi_level": {"−1.5 to 0 eV": 0.91, "−0.3 to 0 eV": 0.56, "0 to 0.3 eV": 0.47, "0 to 1.5 eV": 0.51}, "shares_at_the_fermi_level_percent": {"Mo 4d": 83, "Al 3p": 7, "the rest": 9}, "states_at_the_fermi_level_per_eV_per_atom_of_its_element": {"Mo 4d": 0.56, "Al 3p": 0.19}}, "ground_state": {"method": "r²SCAN", "program": "our DFT code", "energy_above_hull_meV_per_atom": 83, "magnetic_order": "none"}, "notes_on_the_results": {"notes": ["Within 1.5 eV of the Fermi level the density of states, per eV and atom and averaged over about 0.1 eV, is highest (1.14) at −1.35 eV. Within 1.5 eV of the Fermi level it is lowest (0.29) at +0.45 eV."]}, "run_times": {"this_property": ["Our DFT code, r²SCAN single point with density of states (5 atoms, 12×12×12 k-mesh, 23×23×23 k-mesh for the density of states): 43 s on 16 vCPUs (Intel Xeon)."]}}